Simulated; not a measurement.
{"formula": "Mg3MnTa3N8", "space_group": "R-3m", "property": "Bader charges", "method": {"name": "r²SCAN, with Bader's analysis of the density", "program": "our DFT code", "known_error": "In our tests on over 100 crystals, our DFT code's and VASP's mean charges of an element differed by 0.01 e in the median, and by about 0.3 e at most, in perchlorates, where our DFT code's match a calculation with all the electrons."}, "notes": ["Sites are numbered by element in the order of the structure's list, and are given only where an element's atoms differ by 0.05 e or more.", "A Bader charge is not an oxidation state: in a salt it's usually smaller, and in an alloy it also counts how the atoms share the space.", "Our own script averages the atoms' charges, and gives any maximum of the density on a bond between two like atoms of a non-metal or metalloid to those atoms.", "Electrons between the atoms, as in an electride, count as an atom's unless the density has a maximum there.", "The values leave out spin–orbit coupling.", "The remaining notes are on the crystal's structure and ground state.", "r²SCAN can give a metal moments that are too large, or that the real one lacks, and can choose the wrong order."], "caution": "The crystal's structure or ground state is in some doubt; see the notes after the results.", "structure": {"cell": {"a": 6.054, "c": 15.209}, "sites": [["Mg", "9d", 0.5, 0, 0.5], ["Mn", "3a", 0, 0, 0], ["Ta", "9e", 0.5, 0, 0], ["N", "6c", 0, 0, 0.253], ["N", "18h", 0.1613, 0.8387, 0.074]], "relaxed_in": "r²SCAN", "starting_structure": "a calculated one from the Alexandria database"}, "values": {"mean_charges_e": {"Mg": 1.73, "Mn": 1.6, "Ta": 2.51, "N": -1.79}, "charges_of_unlike_sites_e": {"N1": -1.97, "N2": -1.73}, "mean_basin_volumes_Å3": {"Mg": 4.7, "Mn": 7.3, "Ta": 9.8, "N": 13.8}}, "ground_state": {"method": "r²SCAN", "program": "our DFT code", "energy_above_hull_meV_per_atom": 83, "magnetic_order": "antiferromagnetic"}, "notes_on_the_results": {"notes": ["The remaining notes are on the crystal's structure and ground state.", "The ground state's Fermi level lies about 0.8 eV above a gap of about 0.7 eV, with 2 electrons between them for every 30 atoms.", "Without a U, r²SCAN may turn an insulating nitride with moments into a metal: in our tests HSE06 opened a gap of over 0.3 eV in 12 of 40 such metals."]}, "run_times": {"this_property": ["Our DFT code, r²SCAN single point with Bader charges (30 atoms, 256 k-points, spin-polarised): 49 s on 16 vCPUs (Intel Xeon)."]}}